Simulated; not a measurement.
{"formula": "LaPdPtIn", "space_group": "P-3m1", "property": "relaxed structure and formation energy", "method": {"name": "r²SCAN", "program": "our DFT code", "known_error": "On alloys and other crystals with few anions or none in our tests, it missed measured formation enthalpies by 0.05 eV per atom and volumes by 1.5% on average. Its competing phases and elements may have used any of our builds. Put on one zero, their energies agreed within 0.13 meV per atom in nine of ten, but about one magnetic run in fifty ended in another state."}, "notes": ["A learned potential took the relaxation's first steps, and DFT finished it. No distortion of lower symmetry was looked for, except any that an order of spins or orbitals brings, so the crystal may be unstable against one.", "The values with spin–orbit coupling rest on a further run, with no atom moved. All the others leave it out. In our tests on six compounds, our DFT code and VASP differed by 0.01 eV per atom on average in the coupling's effect on the formation energy.", "The hull is built from a list of measured and predicted phases of these elements, in the same method. Most of those were relaxed by a learned potential and then loosely by DFT, which in a few left the potential's cell as it was.", "In our tests the cohesive energies of 22 transition metals missed by 0.4 eV per atom on average, and a compound carries its elements' errors in proportion.", "The states at the Fermi level are averaged over about 0.1 eV.", "A label such as In1 counts that element's sites, in the structure's order.", "The formation energy is relative to double hcp La, fcc Pd (ferromagnetic in r²SCAN, unlike the real metal; the moments lower that metal by about 10 meV per Pd atom), fcc Pt and tetragonal In.", "Our list of phases has no other structure of this formula, so none was compared."], "structure": {"cell": {"a": 4.645, "c": 9.461}, "sites": [["La", "2d", "1/3", "2/3", 0.2441], ["Pd", "2d", "1/3", "2/3", 0.5721], ["Pt", "2d", "1/3", "2/3", 0.914], ["In", "1a", 0, 0, 0], ["In", "1b", 0, 0, 0.5]], "relaxed_in": "r²SCAN", "before_relaxation": {"source": "a calculated one from the Open Quantum Materials Database", "space_group": "P-3m1", "cell": {"a": 4.68, "c": 9.423}, "sites": [["La", "2d", "1/3", "2/3", 0.2438], ["Pd", "2d", "1/3", "2/3", 0.5766], ["Pt", "2d", "1/3", "2/3", 0.9108], ["In", "1a", 0, 0, 0], ["In", "1b", 0, 0, 0.5]]}}, "values": {"formation_energy_eV_per_atom": -0.949, "energy_above_hull_meV_per_atom": 17, "cohesive_energy_eV_per_atom": 4.98, "band_gap_eV": 0.0, "states_at_fermi_level_per_eV_per_atom": 0.48, "unenhanced_sommerfeld_coefficient_mJ_per_K2_per_mol_of_atoms": 1.14, "density_g_per_cm3": 10.43, "volume_Å3_per_atom": 22.09, "magnetic_order": "none", "formation_energy_with_spin_orbit_eV_per_atom": -0.93, "band_gap_with_spin_orbit_eV": 0.0, "states_at_fermi_level_with_spin_orbit_per_eV_per_atom": 0.49, "dimensions_of_bonding": 3, "is_polar": false, "nearest_neighbours_Å": {"Pd–In": 2.77, "Pt–In": 2.8, "La–Pt": 3.07}, "neighbours": {"La": "4 Pt (3 at 3.07 and 1 at 3.12 Å), 4 Pd (1 at 3.10 and 3 at 3.20 Å) and 6 In (3 at 3.54 and 3 at 3.61 Å)", "Pd": "3 In at 2.77 Å, 3 Pd at 3.01 Å, 4 La (1 at 3.10 and 3 at 3.20 Å) and 1 Pt at 3.23 Å", "Pt": "3 In at 2.80 Å, 4 La (3 at 3.07 and 1 at 3.12 Å), 3 Pt at 3.14 Å and 1 Pd at 3.23 Å", "In1": "6 Pt at 2.80 Å and 6 La at 3.54 Å", "In2": "6 Pd at 2.77 Å and 6 La at 3.61 Å [distorted icosahedron]"}, "lowest_mixture_of_other_formulas": [{"formula": "LaPd3In2", "space_group": "Pnma", "share_of_atoms": 0.436, "formation_energy_eV_per_atom": -0.795, "structure_is_by_analogy": true}, {"formula": "LaPtIn", "space_group": "P-62m", "share_of_atoms": 0.306, "formation_energy_eV_per_atom": -1.104, "structure_is_from": "the Materials Project"}, {"formula": "La7Pt16", "space_group": "I-42m", "share_of_atoms": 0.213, "formation_energy_eV_per_atom": -1.148, "structure_is_by_analogy": true}, {"formula": "La4Pd12In", "space_group": "Im-3m", "share_of_atoms": 0.045, "formation_energy_eV_per_atom": -0.834, "structure_is_from": "Alexandria"}], "energy_above_that_mixture_meV_per_atom": 17}, "notes_on_the_results": {"notes": ["No lower state came from starting with parallel or opposed spins."]}, "run_times": {"relaxation_and_ground_state": ["The learned potential PET-MAD, first guess at the structure, which DFT may not use (8 atoms): 13 s on 4 vCPUs (AMD EPYC).", "Our DFT code, r²SCAN single point, 8 runs (8 atoms): from 11 s (243 k-points, light settings) to 32 s (243 k-points, spin-polarised, light settings) on 4 vCPUs (Intel Xeon), summing to 2.7 min.", "Our DFT code, r²SCAN single point, 4 runs (16 atoms, 128 k-points, spin-polarised, light settings): 6 to 18 s each on 16 vCPUs, summing to 46 s.", "Our DFT code, r²SCAN relaxation (8 atoms, 243 k-points, 5 steps): 5 s on 16 vCPUs (AMD EPYC).", "Our DFT code, r²SCAN single point with band energies (8 atoms, 375 k-points, bands at 153 k-points): 13 s on 16 vCPUs (Intel Xeon).", "Our DFT code, r²SCAN single point with density of states (8 atoms, 144 k-points, 1,152-point k-mesh for the density of states): 14 s on 4 vCPUs (AMD EPYC).", "Our DFT code, r²SCAN+SOC single point with density of states (8 atoms, 144 k-points, 1,152-point k-mesh for the density of states): 12 s on 16 vCPUs (AMD EPYC).", "Together these used 33 vCPU-minutes."]}}